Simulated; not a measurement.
{"formula": "BaBe2Si2O7", "space_group": "Pmn2_1", "property": "point defect", "of": {"defect": "O vacancy", "site": ["O", "4b", 0.133, 0.7302, 0.8603]}, "method": {"name": "HSE06 supercell at one k-point, with the atoms held where r²SCAN left them after a search in PBEsol, and corrected for its size", "program": "VASP 6.6.1, with our DFT code for the band gap and the permittivities, and pydefect 0.10.1 for the correction", "known_error": "Seven anion vacancies' levels were 0.5 eV from measured ones on average."}, "notes": ["Only the nearest neighbours are listed, so longer bonds may be left out.", "The remaining notes are on the crystal's structure and ground state.", "The gap in r²SCAN is typically 20 to 30% too narrow, by our tests."], "caution": "Some of these results are doubtful; see the notes after them.", "structure": {"cell": {"a": 11.648, "b": 4.918, "c": 4.675}, "sites": [["Ba", "2a", 0, 0.2027, 0], ["Be", "4b", 0.2491, 0.8308, 0.007], ["Si", "4b", 0.1285, 0.675, 0.5209], ["O", "2a", 0, 0.7751, 0.4093], ["O", "4b", 0.133, 0.7302, 0.8603], ["O", "4b", 0.1394, 0.3553, 0.4522], ["O", "4b", 0.2231, 0.8663, 0.3579]], "relaxed_in": "r²SCAN", "starting_structure": "a measured one from the Crystallography Open Database"}, "values": {"host_band_gap_eV": 7.64, "stable_charges": null, "transition_levels": [{"charges": "+2/0", "above_valence_band_eV": 3.64, "below_conduction_band_eV": 4.0}, {"charges": "0/-2", "above_valence_band_eV": null, "below_conduction_band_eV": null}]}, "ground_state": {"method": "r²SCAN", "program": "our DFT code", "energy_above_hull_meV_per_atom": 0, "magnetic_order": "none"}, "notes_on_the_results": {"notes": ["Charges from +2 to −4 were calculated, in a supercell of 96 atoms whose images lie 9.8 Å apart. There, at one mean-value k-point, away from Γ, VASP relaxed 22 defect structures with PBEsol, and then, with r²SCAN, the best at each charge that the defect held. A relaxation stops, often at its first step in the second functional, once it is predicted to gain under 4 meV more in the first or 8 meV in the second, and that gain is counted. One that runs out of steps may have up to 50 meV left. The size correction (after Kumagai and Oba) uses a static permittivity of 8.7 to 9.5 by axis. Of three sites it is on the one that is lowest at a charge of +2, by 0.74 and 1.74 eV in PBEsol. Its other charges were started only there, and on another site its levels may differ. Of the four sites that O has, only three were calculated.", "VASP then ran HSE06 on seven of the defect's structures and on the perfect cell, with the atoms held. Those are the states that were stable in r²SCAN or might become so, and the hybrid hasn't tested any other charge. The valence-band top is the perfect cell's highest level, moved by r²SCAN's step from its k-point to the true top, and the gap of 7.6 eV is HSE06's by our DFT code.", "The study in r²SCAN has these doubts. At a charge of −2, but for the move of the conduction-band bottom to HSE06's, electrons are bound hardly more deeply than in the perfect crystal, if at all, and may lie on the host. So that charge isn't counted. Whether a charge more negative than 0 is stable isn't known, since that turns on an energy that this method can't give. The hybrid ran only on its structures, so a level beside a charge of −2 isn't settled here either.", "As the Fermi level rises through the gap, the defect's charge seems to go from +2 to 0, then −2. (+2/0) lies 3.64 eV above the valence-band top and 4.00 eV below the conduction-band bottom. It takes more than one electron at once (negative U), and there the charge +1 lies 0.44 eV higher. (0/−2) isn't settled, and came out 7.15 eV above the valence-band top and 0.49 eV below the conduction-band bottom. It takes more than one electron at once (negative U), and there the charge −1 lies 0.27 eV higher.", "Counting from the valence-band top, the study from r²SCAN's energies, in the same gap, has (+2/0) at 3.63 eV; (0/−2) at 7.17 eV. Not all of that study's levels are settled.", "At a charge of +2, one Si atom nearby moves 1.1 Å away from the site, and then has 4 O at 1.58 to 1.77 Å. At a charge of 0, its nearest Be (at first 1.59 Å away) moves about 0.05 Å inwards, and its nearest Si (at first 1.61 Å away) moves about 0.2 Å inwards. At a charge of −2, its nearest Be (at first 1.59 Å away) moves about 0.25 Å outwards, and its nearest Si (at first 1.61 Å away) moves about 0.3 Å inwards.", "HSE06 often makes so wide a gap too narrow, by a few tenths of an eV or, in the widest, by over 2 eV, so levels may lie further from one edge or both than is given, and one just inside the true gap may be missed."]}, "run_times": {"this_property": ["Our DFT code, r²SCAN single point (24 atoms, 32 k-points): 13 s on 4 vCPUs (AMD EPYC).", "Our DFT code, HSE06 single point with band energies (24 atoms, 18 k-points, bands at 2 k-points): 61 s on 16 vCPUs (AMD EPYC).", "Our DFT code, r²SCAN single point with band energies (24 atoms, 72 k-points, bands at 4 k-points): 24 s on 4 vCPUs (AMD EPYC).", "Our DFT code, r²SCAN DFPT Γ-point phonons, permittivity and Born charges with their ground state (24 atoms, 32 k-points, further k-points of its own for the field's response): 42 s on 16 vCPUs (AMD EPYC).", "pydefect, finite-size charge corrections, 30 runs: 2 to 4 s each on 4 vCPUs, summing to 88 s.", "Its runs, timed or not, include those on the perfect crystal, and the semilocal search for the defect's structures."]}}